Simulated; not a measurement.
{"material": "amorphous Ge₄₉S₅₁", "nominal_atomic_percent": {"Ge": 49.0, "S": 51.0}, "how_its_cells_were_made": "A learned potential (a NEP) cooled 6 melts of about 100 atoms (starting temperature 1200 K) at 0.7 K/ps, under 0.3 GPa, and another, PET-MAD, annealed them. VASP, in r²SCAN+rVV10 without spin, then relaxed each glass's atoms and volume at 0 K. The melts were cooled under a load, which was chosen to bring six trial glasses near their measured densities. So fast a quench leaves more disorder than a real glass has, and the composition may really crystallise or unmix.", "cell": "Number 1 of 6. One cell's values scatter about the glass's.", "atoms_in_the_cell": {"Ge": 49, "S": 51}, "structure": {"method": "A learned potential's quench, last relaxed in r²SCAN+rVV10 by our DFT code.", "cubic_cell_side_angstrom": 13.233, "positions_angstrom": {"Ge": [[11.48, 4.02, 11.01], [8.91, 10.2, 7.44], [2.99, 10.48, 11.31], [2.85, 10.66, 6.5], [9.53, 8.1, 0.72], [1.34, 3.83, 8.85], [9.61, 10.4, 12.57], [13.06, 8.66, 7.46], [9.55, 6.68, 4.59], [12.4, 11.03, 7.51], [7.2, 12.79, 1.48], [6.62, 7.56, 11.29], [1.8, 7.42, 5.2], [1.8, 1.87, 12.02], [5.71, 9.44, 0.83], [5.4, 1.35, 1.42], [12.28, 12.84, 9.25], [8.85, 2.68, 1.54], [5.78, 4.17, 8.92], [5.44, 9.09, 6.2], [3.92, 11.07, 8.83], [7.31, 4.23, 5.33], [1.15, 9.21, 0.53], [11.32, 1.31, 7.74], [12.7, 11.3, 12.46], [0.14, 3.86, 1.53], [9.83, 4.96, 7.99], [2.46, 7.05, 0.95], [3.36, 5.23, 12.61], [9.86, 7.89, 9.93], [10.34, 3.12, 3.42], [5.81, 2.25, 5.62], [10.61, 5.76, 0.86], [4.06, 5.18, 2.71], [1.76, 0.59, 7.3], [12.65, 10.07, 3.18], [1.53, 12.86, 13.08], [2.71, 5.52, 10.23], [6.31, 0.07, 6.78], [12.48, 0.66, 1.87], [13.1, 7.36, 9.57], [3.45, 9.09, 3.95], [7.33, 9.26, 3.41], [6.96, 12.86, 10.08], [5.33, 2.35, 12.25], [4.33, 1.48, 3.76], [9.75, 0.3, 6.0], [3.15, 4.21, 5.65], [5.67, 11.54, 5.12]], "S": [[5.74, 9.75, 8.41], [12.62, 5.45, 13.1], [7.18, 1.69, 11.23], [12.76, 7.91, 5.35], [4.24, 2.95, 7.17], [5.55, 4.57, 12.66], [11.76, 11.8, 1.39], [1.7, 5.83, 2.74], [1.83, 10.15, 2.6], [1.39, 5.36, 6.24], [11.98, 2.07, 0.3], [9.15, 0.56, 0.96], [6.81, 2.87, 2.37], [7.35, 5.25, 7.35], [1.27, 12.93, 9.44], [4.97, 0.02, 8.65], [4.68, 5.61, 4.98], [7.78, 8.85, 5.7], [8.21, 0.22, 7.91], [10.16, 2.8, 9.07], [3.67, 2.07, 10.77], [2.47, 2.72, 4.07], [7.2, 7.54, 0.44], [7.54, 11.77, 3.59], [12.58, 5.23, 9.06], [3.66, 12.12, 12.87], [11.86, 1.53, 3.87], [1.78, 7.56, 10.64], [7.35, 11.21, 13.09], [13.21, 2.09, 6.88], [4.68, 8.84, 11.98], [2.3, 3.42, 0.39], [0.24, 2.62, 10.61], [0.81, 11.84, 6.11], [11.71, 8.28, 11.09], [4.31, 7.58, 2.22], [1.45, 0.39, 2.0], [9.1, 4.27, 0.01], [11.2, 12.71, 11.14], [7.64, 5.7, 3.67], [9.42, 3.22, 5.46], [3.83, 12.58, 4.25], [12.46, 8.41, 1.57], [2.16, 8.59, 7.34], [11.17, 5.25, 3.06], [9.19, 5.8, 10.22], [4.56, 6.12, 9.08], [10.66, 11.16, 6.03], [8.39, 9.39, 10.73], [9.59, 8.58, 3.01], [10.23, 8.21, 7.78]]}}, "density": {"method": "The volume that VASP's r²SCAN+rVV10 gave after the learned potential's quench.", "known_error": "It was about 4% under the measured density in 32 chalcogenide glasses and films.", "g_per_cm3": 3.72}, "thermal_conductivity": {"method": "Calculated by the harmonic theory of Allen and Feldman, in r²SCAN+rVV10 without spin, by our plane-wave PAW DFT code. That relaxed the cell's atoms again at its volume, to 0.003 eV/Å, and found its force constants by perturbation theory, at 300 eV and Γ. They were interpolated to 4×4×4 wavevectors, with the long-ranged forces of the Born charges. A mode's diffusivity sums its couplings to the others by the heat flux, and we gave that sum's delta function a Gaussian's standard deviation of 0.56 meV, which is four spacings of the lower half of the modes. The modes have Bose–Einstein statistics, and the structure is frozen at every temperature. Anharmonicity, the long free paths of sound waves, any electrons' heat and a film's interfaces are left out.", "known_error": "It usually reads low, and it failed its check on changes. For about 35 chalcogenide glasses and films at room temperature, it gave a median of about 0.75 of the measured value, and 0.6 to 1.15 for eight in ten. Most bulk selenides read about 0.7, as did Ge₂Sb₂Te₅, the best-measured film, while one laboratory's films and two Te-rich glasses mostly read high. It followed the changes among bulk Ge–Ga–Se glasses, but among like tellurides it did worse than assuming none. Other temperatures are unchecked, and many such glasses soften or crystallise below 600 K.", "at_300_k_w_per_m_k": 0.27, "along_x_y_and_z_at_300_k_w_per_m_k": [0.264, 0.302, 0.243], "by_temperature_w_per_m_k": {"100 K": 0.217, "150 K": 0.244, "200 K": 0.258, "250 K": 0.265, "300 K": 0.27, "400 K": 0.274, "500 K": 0.277, "600 K": 0.278}}, "dielectric_response": {"method": "Perturbation theory in r²SCAN+rVV10 by our DFT code, on one shifted k-point, with the ions' part from the harmonic modes at Γ. One soft mode can dominate that part in a cell.", "known_error": "These weren't checked against measurements, and defect levels in a quenched cell's gap can inflate them. In 99 chalcogenide cells the electronic constant was a median 6% above that of a method in VASP, and the static one 9%. In this cell, the program warned that the k-points may be too few for this response.", "electronic_dielectric_constant": 10.0, "static_dielectric_constant": 21.7, "mean_born_charges_e": {"Ge": 2.29, "S": -2.2}}, "run_times": ["r²SCAN+rVV10 relaxation, perturbation theory with a field and Allen–Feldman sums in our DFT code (100 atoms): 604 s on 16 vCPUs (AMD EPYC)."]}